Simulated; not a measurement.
{"formula": "WPt12In3", "space_group": "P4/mmm", "property": "electric field gradients and quadrupole couplings", "method": {"name": "r²SCAN", "program": "dft", "known_error": "These runs use the DFT code's usual PAW data, as the ground state did."}, "notes": ["The gradients are for atoms at rest. Vzz is the tensor's principal value of largest size. A coupling is the size of eQVzz/h, for the isotope's tabulated quadrupole moment Q (Stone, IAEA, INDC(NDS)-0833, 2021). A site's number counts its element's sites in the structure's order.", "Spin–orbit coupling is left out, which can move the gradients at and beside W, Pt and In. In our tests it moved some heavy elements' by next to nothing, and Bi's in Bi₂Se₃ by over half.", "At W, In1 and In2, a coarser mesh of k-points may change the gradient by up to a quarter, or by 0.04 × 10²¹ V/m² where it is small.", "The gradients are those of the magnetic state, whose order, uneven filling of the orbitals or slight distortion can give a site a gradient or an asymmetry that the structure's symmetry forbids. Where it makes a site's atoms differ, the largest is given. An NQR line leaves out the hyperfine field of that order, which would split it."], "caution": "The crystal's structure or ground state is in some doubt; see the notes after the results.", "values": {"sites": {"W": {"Vzz_1e21_V_per_m2": 3.27, "asymmetry": 0.0}, "Pt1": {"Vzz_1e21_V_per_m2": -7.27, "asymmetry": 0.0, "Vzz_axis": "along c"}, "Pt2": {"Vzz_1e21_V_per_m2": -9.0, "asymmetry": 0.0, "Vzz_axis": "along c"}, "Pt3": {"Vzz_1e21_V_per_m2": -11.6, "asymmetry": 0.0, "Vzz_axis": "along c"}, "Pt4": {"Vzz_1e21_V_per_m2": -12.0, "asymmetry": 0.26, "Vzz_axis": "at right angles to c"}, "Pt5": {"Vzz_1e21_V_per_m2": -11.0, "asymmetry": 0.2, "Vzz_axis": "at right angles to c"}, "In1": {"Vzz_1e21_V_per_m2": 0.11, "asymmetry": 0.0, "isotope": "115In", "quadrupole_coupling_size_MHz": 2.11, "highest_NQR_line_MHz": 0.352}, "In2": {"Vzz_1e21_V_per_m2": 1.53, "asymmetry": 0.0, "isotope": "115In", "quadrupole_coupling_size_MHz": 28.6, "highest_NQR_line_MHz": 4.76}}}, "structure": {"cell": {"a": 3.997, "c": 15.991}, "sites": [["W", "1a", 0, 0, 0], ["Pt", "1c", 0.5, 0.5, 0], ["Pt", "1d", 0.5, 0.5, 0.5], ["Pt", "2h", 0.5, 0.5, 0.245], ["Pt", "4i", 0, 0.5, 0.1166], ["Pt", "4i", 0, 0.5, 0.3743], ["In", "1b", 0, 0, 0.5], ["In", "2g", 0, 0, 0.2518]], "relaxed_in": "r²SCAN", "starting_structure": "a calculated one from the Alexandria database"}, "ground_state": {"method": "r²SCAN", "program": "dft", "energy_above_hull_meV_per_atom": 0, "magnetic_order": "ferromagnetic", "kind_of_order_is_decided_in_this_method": false}, "notes_on_the_results": {"notes": ["By Löwdin's projections in the DFT code, Pt3's d orbitals hold 9.07 electrons, and dxy + dx²−y² − (dxz + dyz)/2 − dz² is +0.04, with z along the axis of Vzz; Pt4's d orbitals hold 8.96 electrons, and dxy + dx²−y² − (dxz + dyz)/2 − dz² is −0.04, with z along the axis of Vzz; Pt5's d orbitals hold 9.03 electrons, and dxy + dx²−y² − (dxz + dyz)/2 − dz² is +0.05, with z along the axis of Vzz. These counts move charge from anions to cations, so they compare only between sites with like neighbours, and to about 0.03 electron. A positive imbalance makes Vzz more positive, but uneven p orbitals, which aren't counted, often outweigh it.", "The gradient at Pt1, Pt2, Pt3, Pt4 and Pt5 is what is left of large parts that cancel.", "We haven't compared a gradient at W, Pt1, Pt2, Pt3, Pt4 and Pt5 with measurement, so the known error doesn't cover it.", "The remaining notes are on the crystal's structure and ground state.", "The magnetic order is undecided, since the lowest states are too close to rank with confidence. DFT often gives a metal weak moments that the real one lacks, so this one's may not be real."]}, "run_times": {"this_property": ["r²SCAN single point with electric field gradients (16 atoms, 726 k-points, spin-polarised): 2.8 min on 16 vCPUs (Intel Xeon).", "r²SCAN single point with electric field gradients on a coarser k-mesh as a check (16 atoms, 324 k-points, spin-polarised): 2.7 min on 4 vCPUs (Intel Xeon).", "r²SCAN single point (16 atoms, 1,152 k-points, spin-polarised): 91 s on 16 vCPUs (AMD EPYC).", "Together these used 80 vCPU-minutes."]}}